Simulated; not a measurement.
{"formula": "Sr2Ta2O7", "space_group": "Cmcm", "property": "vacancy", "of": {"defect": "O vacancy", "site": ["O", "4c", 0, 0.6493, 0.25], "charge": 0}, "method": {"name": "r²SCAN supercell, relaxed in a fixed cell", "program": "dft", "known_error": "In 25 pure metals the vacancy's energy was 0.3 eV from the measured one on average and up to 1.1 eV off, and O's in twelve oxides 0.8 eV and up to 1.9; no alloy or metallic compound was checked, and of magnetic compounds only two oxides, whose O vacancies were 0.3 and 0.9 eV too high."}, "notes": ["It is in a supercell of 132 atoms that repeats every 11.4 Å.", "In the compound the chemical potential of O is at most its element's, and wherever it is lower, the vacancy costs less by as much.", "Only the neutral defect was calculated, though in a crystal with a gap a charged one may cost less.", "An element's sites are numbered in the order in which the structure lists them.", "The values leave out spin–orbit coupling.", "The remaining notes are on the crystal's structure and ground state.", "In a wide-gap oxide of Ti, V, Nb, Ta, Mo or W, the gap in r²SCAN is typically 0 to 15% below the measured edge of absorption, by our tests."], "values": {"formation_energy_with_its_atom_put_in_its_element_eV": 6.51, "the_same_with_no_atom_moved_eV": 6.64, "element_as": "O₂ molecules", "change_of_net_moment_muB": 0.0}, "structure": {"cell": {"a": 3.958, "b": 27.316, "c": 5.702}, "sites": [["Sr", "4c", 0, 0.2865, 0.25], ["Sr", "4c", 0, 0.5533, 0.25], ["Ta", "4c", 0, 0.1597, 0.25], ["Ta", "4c", 0, 0.945, 0.25], ["O", "4a", 0, 0, 0], ["O", "4c", 0, 0.453, 0.25], ["O", "4c", 0, 0.6493, 0.25], ["O", "8f", 0, 0.0992, 0.0079], ["O", "8f", 0, 0.2063, 0.0119]], "relaxed_in": "r²SCAN", "starting_structure": "a calculated one from the Materials Project"}, "ground_state": {"method": "r²SCAN", "program": "dft", "energy_above_hull_meV_per_atom": 0, "magnetic_order": "none"}, "notes_on_the_results": {"notes": ["Of the sites that DFT relaxed, the cheapest is O3.", "Relaxing moves the nearest atoms: 2 Ta by 0.03 Å outwards on average.", "The crystal's gap in r²SCAN is 3.48 eV, and the vacancy leaves 2.0 electrons in it, about 2.8 eV above the valence band.", "A learned potential (PET-OMat) gave DFT its first guesses, and found no other low minimum by pushing the atoms around this vacancy. Also relaxed: O1, 0.03 eV higher (its largest move is O's 0.12 Å and its highest filled level lies about 2.9 eV above the valence band); O2, 0.12 eV higher (its largest move is O's 0.10 Å and its highest filled level lies about 2.5 eV above the valence band); O5 from the undistorted crystal, 0.16 eV higher (its largest move is Sr's 0.39 Å and its highest filled level lies about 3.2 eV above the valence band); O4, 0.33 eV higher; O5 from its first guess, 0.41 eV higher."]}, "run_times": {"this_property": ["The learned potential PET-OMat, relaxations of a supercell with a vacancy (131 atoms, 5 defect positions): 2.5 min on 16 vCPUs (Intel Xeon).", "r²SCAN relaxation in a fixed cell, 8 runs (6 k-points): from 73 s (132 atoms, 5 steps) to 4.9 min (131 atoms, 15 steps) on 16 vCPUs (AMD EPYC), summing to 21 min.", "r²SCAN single point, 21 runs (131 atoms): from 33 s (6 k-points) to 2.5 min (6 k-points, spin-polarised) on 16 vCPUs (AMD EPYC), summing to 35 min.", "r²SCAN single point, 2 runs (22 atoms): 17 s (90 k-points) and 29 s (36 k-points) on 4 vCPUs (Intel Xeon 6975P-C).", "Together these used 16 vCPU-hours.", "Its runs, timed or not, include those on the perfect crystal, but not any shared ones behind its element's energy."]}}